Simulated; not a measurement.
{"material": "amorphous SiO₂/largely crystalline HfO₂ with an oxide layer of 75% Al and 25% Ge", "family": "dipole layers between amorphous silica and largely crystalline hafnia", "design": {"dopant": "Ge", "codopant": "Al", "share": 75}, "added_cations_1e14_per_cm2": {"Al": 5.44, "Ge": 1.81}, "method": "Learned potentials made this structure. NEP89 quenched the two films, and PET-MAD relaxed them, and then, with every mass set to 25 u, melted the middle of the stack at 5000 K, held it at 3200 K for 4.5 ps, cooled it to 1400 K in 9 ps and then to 100 K, and relaxed it. r²SCAN at 500 eV (PAW, Γ point, dipole correction) then relaxed it for up to 12 steps, towards 0.12 eV/Å. Atoms tagged 0 stayed where the potentials put them, and those tagged 2 moved as one body. The undoped stacks' and crystalline oxides' values were calculated beforehand in the DFT code, with the same PAW files. A threshold shift is the vacuum step of a blank, which is the same stack with a layer of HfO₂, less this stack's.", "check_against_measurements": "This method missed its check: for six elements, differences between mean shifts were 0.32 V off, where 0.25 was allowed and predicting no change gives 0.44. That supports a large change's direction, and not its size. The other quantities are unchecked. Measured with Al alone, in other stacks: +40 mV for each 10¹⁴/cm² (Suarez-Segovia et al., IEEE Electron Device Letters), and +0.12 V for 0.56 nm of its oxide (Zheng et al., IEEE Transactions on Electron Devices, 2022). No measured shift was compared for Ge.", "limits": "There is no silicon channel, gate metal or fixed charge, and the layer was put at the interface by hand. The potentials have no explicit long-range electrostatics. PET-MAD's energies favour large dipoles more than r²SCAN's do, so it probably exaggerates differences between layers. The slab's free faces can set its gap. The melt's height is fixed by an assumed volume for each oxide, which the added thickness mostly repeats.", "note": "This is one small glass. Its step scatters from glass to glass by 0.6 to 1.2 V, depending on the layer, so only the mean of many is a prediction. A state's shares are as the DFT code divides it among the atoms, and another division would give other shares.", "zero_of_the_shifts": "The blank only adds HfO₂ to HfO₂, which should shift nothing, yet its vacuum step lies 0.26 ± 0.05 V from that of the stack with no layer, for an unknown cause. So the zero of these shifts is unsure by about that much, and those from the blank were mostly more negative than the measured ones.", "threshold_shift_of_all_cells_V": {"mean": 0.224, "standard_error": 0.083, "cells": 125, "mean_from_the_stack_with_no_layer": 0.476}, "r2SCAN": {"vacuum_step_hafnia_less_silica_eV": -2.525, "slab_gap_eV": 3.63, "highest_filled_state_shares": {"O": 0.95, "Si": 0.03, "Hf": 0.0, "Al": 0.01, "Ge": 0.0}, "lowest_empty_state_shares": {"O": 0.39, "Si": 0.0, "Hf": 0.6, "Al": 0.0, "Ge": 0.0}, "threshold_shift_V": 1.791, "largest_force_left_eV_per_angstrom": 0.105, "dopants": {"Al": {"effective_coordination_number": 4.14, "oxygen_bond_angstrom": 1.797, "share_of_its_oxygens_on_Si": 0.5, "share_of_its_oxygens_on_Hf": 0.5}, "Ge": {"effective_coordination_number": 3.88, "oxygen_bond_angstrom": 1.757, "share_of_its_oxygens_on_Si": 0.25, "share_of_its_oxygens_on_Hf": 0.75}}, "Si_O_Si_bridges": 40, "oxygens_on_one_Si": 16, "O_O_bonds": 0}, "structure_from_the_learned_potentials": {"cell_angstrom": [10.5, 10.5, 29.0], "elements": "O O Si O O O O O O O Si O O O Si Si O O Si Si O O Si Si O O Si O Si Si O Si Si Si Si Si O Si Si O Si O Si O O O O O Si O O O O O O Si O O O O O O O Si O O Si O O O O O O Hf Hf Hf O O O Hf O O O O O Hf O O O Hf Hf Hf O O O Hf O O O O O Hf O O O O O O O Hf O O O O Hf O Hf O O Hf Hf O O O Hf O O O O O Hf O Hf Hf Hf Hf O Hf O O O Hf O Hf Al Al O O O O O O Ge O O Al O Ge O O Al Al O Al O", "tags": "101000101101001011110110100000111000111111111010111100001000001000010111221122212111221111121222212112122121221211111212211122222221111211122221111111111111111111111", "positions_angstrom": [[8.363, 8.5, 10.367], [10.096, 2.97, 6.399], [1.524, 9.821, 11.618], [10.276, 7.886, 8.522], [8.275, 9.634, 7.879], [0.673, 5.413, 7.64], [7.241, 0.272, 10.54], [6.567, 9.819, 5.734], [1.205, 6.414, 10.115], [1.505, 0.744, 12.432], [7.968, 6.648, 6.748], [4.819, 4.389, 13.69], [10.433, 0.871, 7.943], [6.603, 4.826, 8.74], [7.326, 9.364, 11.277], [10.237, 1.318, 6.389], [7.517, 3.834, 13.305], [0.415, 4.143, 11.122], [9.006, 0.161, 15.036], [1.701, 5.113, 10.944], [8.426, 7.992, 5.892], [3.866, 1.048, 13.649], [6.263, 4.876, 13.132], [3.906, 7.888, 8.298], [2.339, 5.33, 12.408], [9.047, 0.356, 5.764], [1.273, 0.52, 8.774], [5.052, 3.951, 6.918], [8.095, 9.594, 6.266], [8.754, 8.41, 8.83], [6.078, 5.367, 11.569], [4.377, 9.342, 11.02], [3.064, 2.781, 9.957], [2.573, 0.771, 6.234], [4.541, 2.48, 7.369], [5.128, 10.182, 6.399], [2.99, 9.165, 11.882], [2.655, 1.774, 12.876], [9.541, 8.593, 13.09], [8.132, 9.289, 12.681], [6.813, 4.537, 10.34], [4.504, 0.398, 10.655], [5.427, 1.012, 14.034], [2.749, 4.362, 9.91], [2.067, 2.859, 13.99], [2.347, 10.496, 7.67], [5.885, 1.997, 15.192], [4.578, 6.407, 8.149], [9.51, 3.685, 10.458], [8.377, 4.832, 10.646], [5.81, 8.832, 11.631], [9.059, 2.394, 11.315], [7.896, 7.128, 8.317], [5.435, 1.147, 7.081], [3.135, 2.264, 6.573], [9.962, 4.317, 7.361], [8.663, 1.254, 13.954], [4.354, 2.448, 8.976], [2.32, 7.533, 8.059], [6.473, 6.124, 6.391], [8.878, 5.3, 6.638], [1.109, 0.936, 5.554], [4.122, 8.396, 9.767], [0.96, 6.769, 8.534], [9.624, 3.639, 8.808], [4.681, 8.892, 7.284], [5.628, 5.337, 7.541], [1.816, 1.918, 9.42], [3.78, 10.468, 5.475], [0.336, 8.937, 12.211], [3.266, 2.554, 11.582], [1.175, 10.014, 10.033], [5.817, 5.902, 21.514], [7.072, 2.4, 23.096], [0.607, 2.641, 15.881], [8.701, 0.585, 18.127], [8.54, 5.904, 21.701], [5.818, 2.4, 21.514], [5.78, 0.651, 23.471], [5.959, 9.66, 19.486], [5.778, 7.656, 23.47], [4.703, 0.707, 19.891], [7.506, 6.37, 18.741], [9.954, 4.041, 15.294], [0.525, 4.152, 23.462], [9.657, 7.652, 21.989], [4.853, 2.92, 17.618], [8.326, 6.958, 16.099], [6.978, 4.628, 16.559], [5.873, 2.398, 19.394], [9.231, 5.829, 14.656], [7.074, 9.398, 23.096], [9.875, 0.708, 19.81], [3.293, 2.403, 21.71], [5.821, 9.397, 21.512], [9.655, 4.152, 21.988], [0.526, 0.651, 23.463], [6.946, 4.16, 19.58], [8.542, 9.401, 21.702], [5.136, 7.705, 19.744], [4.725, 5.824, 18.128], [4.404, 7.655, 22.0], [9.878, 2.603, 17.884], [8.222, 7.65, 23.519], [2.967, 4.152, 23.522], [7.624, 9.132, 18.453], [5.779, 4.154, 23.471], [1.905, 4.113, 19.644], [8.22, 4.152, 23.514], [1.817, 9.401, 23.096], [9.816, 4.214, 19.878], [0.525, 7.652, 23.463], [5.585, 9.965, 14.598], [10.026, 0.92, 16.078], [8.42, 4.264, 18.25], [7.398, 2.358, 17.667], [0.818, 2.378, 19.327], [0.568, 5.896, 21.506], [9.878, 5.721, 17.862], [1.818, 5.9, 23.094], [7.074, 5.902, 23.096], [2.396, 8.243, 19.062], [10.106, 7.568, 19.782], [7.757, 10.239, 16.163], [9.656, 0.653, 21.99], [3.29, 9.404, 21.71], [2.966, 0.652, 23.525], [3.291, 5.904, 21.708], [0.565, 2.4, 21.508], [8.222, 0.65, 23.517], [4.406, 0.653, 22.001], [7.221, 0.8, 19.545], [3.917, 7.702, 17.89], [0.923, 9.522, 19.404], [8.901, 7.623, 17.998], [4.407, 4.154, 21.999], [2.936, 7.797, 16.164], [3.379, 4.216, 18.199], [5.04, 9.642, 17.579], [0.567, 9.397, 21.508], [8.538, 2.401, 21.702], [1.819, 2.401, 23.094], [2.965, 7.652, 23.523], [0.668, 5.755, 19.394], [5.94, 1.366, 10.852], [3.067, 4.482, 13.741], [9.422, 6.989, 13.122], [1.894, 2.932, 17.364], [6.87, 6.029, 14.179], [0.383, 6.67, 15.384], [9.705, 9.285, 14.574], [2.745, 5.004, 15.405], [6.102, 9.395, 16.137], [6.417, 2.996, 10.604], [6.29, 1.385, 12.691], [5.984, 5.854, 19.566], [10.087, 9.397, 17.889], [1.928, 6.398, 16.027], [5.752, 7.667, 16.327], [4.478, 3.987, 19.913], [6.685, 6.26, 15.9], [6.22, 3.014, 16.487], [1.862, 0.725, 19.176], [7.976, 2.248, 12.686], [2.095, 5.921, 17.813]]}, "structure_after_r2SCAN": {"cell_angstrom": [10.5, 10.5, 29.0], "elements": "O O Si O O O O O O O Si O O O Si Si O O Si Si O O Si Si O O Si O Si Si O Si Si Si Si Si O Si Si O Si O Si O O O O O Si O O O O O O Si O O O O O O O Si O O Si O O O O O O Hf Hf Hf O O O Hf O O O O O Hf O O O Hf Hf Hf O O O Hf O O O O O Hf O O O O O O O Hf O O O O Hf O Hf O O Hf Hf O O O Hf O O O O O Hf O Hf Hf Hf Hf O Hf O O O Hf O Hf Al Al O O O O O O Ge O O Al O Ge O O Al Al O Al O", "tags": "101000101101001011110110100000111000111111111010111100001000001000010111221122212111221111121222212112122121221211111212211122222221111211122221111111111111111111111", "positions_angstrom": [[8.348, 8.557, 10.355], [10.096, 2.97, 6.399], [1.568, 9.856, 11.609], [10.276, 7.886, 8.522], [8.275, 9.634, 7.879], [0.673, 5.413, 7.64], [7.144, 0.345, 10.345], [6.567, 9.819, 5.734], [1.187, 6.448, 10.115], [1.537, 0.799, 12.4], [7.968, 6.648, 6.748], [4.856, 4.489, 13.635], [10.433, 0.871, 7.943], [6.603, 4.826, 8.74], [7.313, 9.502, 11.178], [10.237, 1.318, 6.389], [7.523, 4.029, 13.261], [0.434, 4.169, 11.118], [9.089, 0.429, 14.882], [1.709, 5.145, 10.9], [8.426, 7.992, 5.892], [3.878, 1.165, 13.628], [6.267, 5.065, 13.07], [3.906, 7.888, 8.298], [2.375, 5.413, 12.338], [9.047, 0.356, 5.764], [1.273, 0.52, 8.774], [5.052, 3.951, 6.918], [8.095, 9.594, 6.266], [8.754, 8.41, 8.83], [6.09, 5.509, 11.501], [4.385, 9.385, 11.006], [3.04, 2.816, 9.914], [2.573, 0.771, 6.234], [4.541, 2.48, 7.369], [5.128, 10.182, 6.399], [3.021, 9.193, 11.902], [2.675, 1.844, 12.817], [9.509, 8.792, 12.989], [8.172, 9.594, 12.553], [6.84, 4.624, 10.329], [4.453, 0.452, 10.659], [5.46, 1.157, 13.911], [2.729, 4.394, 9.842], [2.095, 2.973, 13.907], [2.347, 10.496, 7.67], [5.923, 2.121, 15.084], [4.578, 6.407, 8.149], [9.526, 3.738, 10.435], [8.412, 4.911, 10.627], [5.835, 8.922, 11.604], [9.049, 2.452, 11.26], [7.896, 7.128, 8.317], [5.435, 1.147, 7.081], [3.135, 2.264, 6.573], [9.962, 4.317, 7.361], [8.657, 1.52, 13.851], [4.354, 2.448, 8.976], [2.32, 7.533, 8.059], [6.473, 6.124, 6.391], [8.878, 5.3, 6.638], [1.109, 0.936, 5.554], [4.123, 8.425, 9.763], [0.96, 6.769, 8.534], [9.624, 3.639, 8.808], [4.681, 8.892, 7.284], [5.628, 5.337, 7.541], [1.803, 1.934, 9.406], [3.78, 10.468, 5.475], [0.375, 8.982, 12.186], [3.28, 2.636, 11.539], [1.213, 10.021, 10.029], [5.984, 6.256, 21.27], [7.239, 2.754, 22.851], [0.735, 2.894, 15.66], [8.823, 0.909, 17.933], [8.707, 6.258, 21.456], [5.985, 2.754, 21.269], [5.947, 1.005, 23.226], [6.034, 9.976, 19.244], [5.945, 8.011, 23.225], [4.826, 1.074, 19.659], [7.569, 6.654, 18.509], [10.036, 4.274, 15.167], [0.692, 4.506, 23.217], [9.823, 8.006, 21.744], [4.98, 3.268, 17.39], [8.386, 7.238, 15.925], [7.142, 4.881, 16.342], [6.023, 2.719, 19.139], [9.234, 6.034, 14.531], [7.241, 9.753, 22.851], [10.012, 1.035, 19.602], [3.459, 2.757, 21.465], [5.987, 9.751, 21.267], [9.822, 4.506, 21.743], [0.693, 1.006, 23.218], [7.155, 4.421, 19.368], [8.709, 9.755, 21.457], [5.181, 8.017, 19.495], [4.865, 6.138, 17.739], [4.571, 8.009, 21.755], [9.964, 2.865, 17.707], [8.388, 8.004, 23.274], [3.134, 4.506, 23.277], [7.7, 9.416, 18.288], [5.946, 4.508, 23.226], [2.083, 4.455, 19.408], [8.386, 4.506, 23.269], [1.984, 9.755, 22.851], [9.99, 4.542, 19.639], [0.692, 8.006, 23.218], [5.715, 10.114, 14.402], [10.16, 1.186, 15.872], [8.576, 4.535, 18.003], [7.503, 2.634, 17.432], [0.967, 2.712, 19.095], [0.735, 6.25, 21.261], [9.995, 6.038, 17.634], [1.985, 6.254, 22.85], [7.24, 6.256, 22.85], [2.499, 8.613, 18.734], [10.232, 7.89, 19.55], [7.862, 10.54, 16.033], [9.822, 1.007, 21.745], [3.457, 9.759, 21.465], [3.133, 1.007, 23.28], [3.457, 6.258, 21.464], [0.732, 2.754, 21.263], [8.388, 1.005, 23.272], [4.573, 1.007, 21.756], [7.33, 1.112, 19.325], [4.035, 8.02, 17.581], [1.036, 9.852, 19.151], [8.967, 7.921, 17.807], [4.573, 4.509, 21.754], [3.081, 7.999, 15.828], [3.483, 4.555, 17.905], [5.11, 10.001, 17.355], [0.734, 9.751, 21.263], [8.705, 2.755, 21.457], [1.986, 2.756, 22.849], [3.131, 8.006, 23.278], [0.802, 6.087, 19.15], [5.883, 1.462, 10.724], [3.121, 4.586, 13.647], [9.269, 7.202, 13.011], [1.982, 3.228, 17.179], [6.792, 6.26, 14.086], [0.462, 6.886, 15.095], [9.724, 9.516, 14.453], [2.77, 5.152, 15.296], [6.232, 9.704, 15.979], [6.441, 3.093, 10.643], [6.281, 1.517, 12.562], [6.042, 6.065, 19.31], [10.16, 9.712, 17.679], [2.003, 6.652, 15.764], [5.879, 7.996, 16.221], [4.704, 4.504, 19.644], [6.728, 6.536, 15.809], [6.342, 3.277, 16.234], [1.985, 1.052, 18.952], [7.905, 2.437, 12.568], [2.199, 6.262, 17.573]]}, "run_times": ["melt and quench of 2 cells with the learned potential PET-MAD, 64 runs (165 atoms): 2,256 to 6,742 s each on 4 vCPUs (AMD EPYC, Intel Xeon).", "r²SCAN relaxation, 128 runs (165 atoms): 96 to 715 s each on 16 vCPUs (AMD EPYC, Intel Xeon).", "HSE06 single point, 4 runs (165 atoms): 383 to 537 s each on 16 vCPUs (AMD EPYC)."]}